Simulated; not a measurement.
{"formula": "CuBO2", "space_group": "I-42d", "property": "Seebeck coefficient against doping and temperature", "of": {"carriers": "holes"}, "method": {"name": "Boltzmann equation at a constant relaxation time, on HSE06's bands with spin–orbit coupling, as our own script fitted them to its levels and r²SCAN's", "program": "The DFT code and BoltzTraP2 26.3.1", "known_error": "In our only tests with gaps over 1 eV in r²SCAN, on three oxides and TiCoSb, whose gaps reach 2.2 eV, it fell short of all 14 measured coefficients, typically by a third."}, "notes": ["BoltzTraP2 interpolated the bands from 100 k-points that symmetry leaves distinct, and misses further points near the edges by about 1 meV.", "Each mass is that of one parabolic band with as many holes and the same conductivity or Seebeck coefficient.", "The values without an axis are for grains of all orientations side by side.", "While one sign of carrier conducts, the coefficient depends on how the relaxation time changes with energy, and not on its length. The second set of values has scattering in proportion to the density of states, which in doped crystals missed measurements by more, nearly always falling short, and sometimes had the wrong sign.", "Doping only moves the Fermi level in the static crystal's bands, which is crude at 10²¹ per cm³. Phonon drag and polarons are left out, and whether the crystal can be so doped or so heated isn't calculated.", "The remaining notes are on the crystal's structure and ground state.", "r²SCAN binds monovalent Cu in oxides too weakly against divalent Cu and the metal, by about 0.1 eV for each Cu atom in our test against measurement. So it makes Cu₂O unstable against CuO and Cu, though the real one is stable.", "r²SCAN puts Cu's and Ag's filled d levels too high, so such a compound's gap is typically 0.8 to 1.5 eV too narrow, and can close."], "caution": "Some of these results are doubtful; see the notes after them.", "values": {"net_doping_per_cm3": [1e+18, 1e+19, 1e+20, 1e+21], "seebeck_coefficient_microvolt_per_K": {"300 K": [817, 618, 421, 234], "600 K": [893, 694, 496, 298], "900 K": [921, 723, 524, 326]}, "seebeck_coefficient_with_scattering_by_density_of_states_microvolt_per_K": {"300 K": [713, 514, 318, 139], "600 K": [831, 633, 435, 241], "900 K": [887, 689, 491, 294]}, "seebeck_coefficient_by_axis_microvolt_per_K": {"a": {"300 K": [814, 616, 419, 230], "600 K": [886, 688, 490, 292], "900 K": [916, 717, 519, 320]}, "c": {"300 K": [843, 645, 450, 281], "600 K": [942, 744, 546, 348], "900 K": [955, 756, 558, 359]}}, "conductivity_over_relaxation_time_1e18_per_ohm_m_s": {"300 K": [0.004, 0.04, 0.4, 3.7], "600 K": [0.0024, 0.024, 0.24, 2.3], "900 K": [0.0017, 0.017, 0.17, 1.6]}, "conductivity_over_relaxation_time_by_axis_1e18_per_ohm_m_s": {"a": {"300 K": [0.0056, 0.056, 0.55, 5.1], "600 K": [0.0032, 0.032, 0.32, 3.1], "900 K": [0.0022, 0.022, 0.22, 2.1]}, "c": {"300 K": [0.00095, 0.0095, 0.094, 0.86], "600 K": [0.00083, 0.0083, 0.083, 0.82], "900 K": [0.00071, 0.0071, 0.071, 0.7]}}, "fermi_level_below_the_valence_band_top_eV": {"300 K": [-0.18, -0.12, -0.06, 0.01], "600 K": [-0.43, -0.31, -0.19, -0.07], "900 K": [-0.7, -0.52, -0.34, -0.16]}, "conductivity_mass_in_electron_masses": {"300 K": [7.0, 7.0, 7.1, 7.6], "600 K": [12, 12, 12, 12], "900 K": [17, 17, 17, 17]}, "seebeck_mass_in_electron_masses": {"300 K": [12, 12, 12, 13], "600 K": [11, 11, 11, 11], "900 K": [9.1, 9.1, 9.1, 9.0]}, "highest_power_factor_over_relaxation_time_1e10_W_per_m_K2_s": {"300 K": 20, "600 K": 21, "900 K": 17}, "doping_at_that_power_factor_per_cm3": {"300 K": 1e+21, "600 K": 1e+21, "900 K": 1e+21}, "seebeck_coefficient_at_that_power_factor_microvolt_per_K": {"300 K": 234, "600 K": 298, "900 K": 326}, "gap_of_these_bands_eV": 2.85}, "structure": {"cell": {"a": 4.326, "c": 6.856}, "sites": [["Cu", "4a", 0, 0, 0], ["B", "4b", 0, 0, 0.5], ["O", "8d", 0.3694, 0.25, 0.125]], "relaxed_in": "r²SCAN", "starting_structure": "a guess, made by putting other elements into a known structure and scaling its cell"}, "ground_state": {"method": "r²SCAN", "program": "dft", "energy_above_hull_meV_per_atom": 232, "magnetic_order": "none"}, "notes_on_the_results": {"notes": ["The holes are so heavy that they may hop rather than move in bands, which the calculation assumes.", "The bands are r²SCAN's, corrected by a fit to HSE06's own levels at 60 k-points. Near the edges the fit misses a point that is left out of it by about 4 meV, on average.", "The bands have a gap of 2.85 eV, against a gap of 1.10 eV in r²SCAN with spin–orbit coupling.", "Within 0.3 eV of their top, the valence bands have maxima at a point near k = (0.5, 0, 0) (4 valleys, in one spin–orbit branch), at a point near k = (0.59, 0.19, 0) (8 valleys, in one spin–orbit branch, 0.14 eV lower) and at the zone-boundary point k = (0.5, 0.5, 0) (2 valleys, in one spin–orbit branch, 0.17 eV lower). Here k is in the reciprocal axes of the conventional cell. Valleys with a barrier of under 15 meV between them count as one. Where the coupling parts the spins, a valley that is named for a point may lie beside it.", "The highest power factor is sought among the dopings of 10¹⁷ to 10²¹ per cm³ that give the coefficient the carriers' own sign, and leave the Fermi level within 0.5 eV of the gap. At 300, 600 and 900 K it is still rising at one of those limits."]}, "run_times": {"this_property": ["r²SCAN+SOC single point with band energies (8 atoms, 128 k-points, bands at 66 k-points): 8 s on 16 vCPUs (AMD EPYC).", "r²SCAN+SOC single point with band energies, 3 runs (8 atoms, 128 k-points): from 12 s (bands at 12 k-points) to 22 s (bands at 57 k-points) on 4 vCPUs (AMD EPYC), summing to 49 s.", "Gaussian-process model of a hybrid's correction to the bands, 3 runs: 2 to 3 s each on 4 vCPUs (AMD EPYC), summing to 7 s.", "HSE06+SOC single point with band energies, 2 runs (8 atoms, 75 k-points, light settings): 37 s (bands at 20 k-points) and 46 s (bands at 28 k-points) on 16 vCPUs (AMD EPYC).", "BoltzTraP2, band interpolation and Boltzmann transport (8 atoms, 16 bands, 100 irreducible k-points): 20 s on 4 vCPUs (AMD EPYC).", "BoltzTraP2, band interpolation and search for valleys (8 atoms, 16 bands, 100 irreducible k-points): 6 s on 4 vCPUs (AMD EPYC).", "Together these used 30 vCPU-minutes."]}}